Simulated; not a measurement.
{"formula": "Sr2O(CN2)", "space_group": "R-3m", "property": "point defect", "of": {"defect": "interstitial N"}, "method": {"name": "HSE06 supercell at one k-point, with the atoms held where r²SCAN left them after a search in PBEsol, and corrected for its size", "program": "VASP 6.6.1, with our DFT code for the band gap and the permittivities, and pydefect 0.10.1 for the correction"}, "notes": ["Charges from +1 to −3 were calculated, in a supercell of 48 atoms whose images lie 9.9 Å apart. There, at one mean-value k-point, away from Γ, VASP relaxed 24 defect structures with PBEsol, and then, with r²SCAN, the best at each charge that the defect held. A relaxation stops, often at its first step in the second functional, once it is predicted to gain under 4 meV more in the first or 8 meV in the second, and that gain is counted. One that runs out of steps may have up to 50 meV left. The size correction (after Kumagai and Oba) uses a static permittivity of 10.6 to 11.8 by axis.", "Each charge's spin was chosen at a k-point that splits degenerate levels, and in PBEsol unless another came close there, so a higher one may be the true one. Only its likeliest places were calculated, so a lower one may have been missed. Only the nearest neighbours are listed, so longer bonds may be left out.", "The remaining notes are on the crystal's structure and ground state.", "The gap in r²SCAN is typically 20 to 30% too narrow, by our tests."], "caution": "Some of these results are doubtful; see the notes after them.", "structure": {"cell": {"a": 3.806, "c": 24.217}, "sites": [["Sr", "6c", 0, 0, 0.2268], ["C", "3a", 0, 0, 0], ["O", "3b", 0, 0, 0.5], ["N", "6c", 0, 0, 0.0507]], "relaxed_in": "r²SCAN", "starting_structure": "a calculated one, made by putting other elements into a structure from the Materials Project or the Crystallography Open Database and relaxing it with the learned potential PET-OMat"}, "values": {"host_band_gap_eV": 4.91, "stable_charges": [1, 0, -1, -3], "transition_levels": [{"charges": "+1/0", "above_valence_band_eV": 1.41, "below_conduction_band_eV": 3.51}, {"charges": "0/-1", "above_valence_band_eV": 2.34, "below_conduction_band_eV": 2.58}, {"charges": "-1/-3", "above_valence_band_eV": 4.68, "below_conduction_band_eV": 0.24}]}, "ground_state": {"method": "r²SCAN", "program": "our DFT code", "energy_above_hull_meV_per_atom": 27, "magnetic_order": "none"}, "notes_on_the_results": {"notes": ["VASP then ran HSE06 on five of the defect's structures and on the perfect cell, with the atoms held. Those are the states that were stable in r²SCAN or might become so, and the hybrid hasn't tested any other charge. The valence-band top is the perfect cell's highest level, moved by r²SCAN's step from its k-point to the true top, and the gap of 4.9 eV is HSE06's by our DFT code.", "As the Fermi level rises through the gap, the defect's charge goes from +1 to 0, then −1, then −3. (+1/0) lies 1.41 eV above the valence-band top and 3.51 eV below the conduction-band bottom. (0/−1) lies 2.34 eV above the valence-band top and 2.58 eV below the conduction-band bottom. (−1/−3) lies 4.68 eV above the valence-band top and 0.24 eV below the conduction-band bottom. It takes more than one electron at once (negative U), and there the charge −2 lies 0.51 eV higher.", "Counting from the valence-band top, the study from r²SCAN's energies, in the same gap, has (+1/0) at 1.52 eV; (0/−1) at 2.17 eV; (−1/−3) at 4.54 eV.", "At a charge of −3, it has 4 Sr at 2.28 to 2.41 Å and 3 C at 2.74 to 2.78 Å, and one Sr atom has moved 1.0 Å towards it. At a charge of −1, it has 1 O at 1.45 Å, and one O atom has moved 0.7 Å away from it. At a charge of 0, with one unpaired electron and 91% of the atoms' spin on one N and one O, it has 1 O at 1.36 Å, and one O atom has moved 0.7 Å away from it. At a charge of +1, it has 1 N at 1.12 Å, and one C atom has moved 1.1 Å away from it.", "At a charge of +1, HSE06 leaves a force of 1.3 eV/Å, net of any in the perfect cell, on an atom, so that state might gain up to some tenths of an eV by relaxing.", "That near the conduction-band bottom, and at so high a charge, (−1/−3) may not lie in the gap at all, given the error of the correction for the cell's size.", "In r²SCAN another spin lay about as low at a charge of +1. The hybrid wasn't run with that spin, so such a charge may be more stable than it seems here.", "HSE06 often makes so wide a gap too narrow, by a few tenths of an eV or, in the widest, by over 2 eV, so levels may lie further from one edge or both than is given, and one just inside the true gap may be missed."], "on_the_method": {"known_error": "This sort of defect wasn't checked systematically, but donors' levels deeper than 0.1 eV were 0.3 eV from measured ones on average, and anion vacancies' 0.5 eV."}}, "run_times": {"this_property": ["Our DFT code, r²SCAN single point (6 atoms, 100 k-points): 4 s on 4 vCPUs (AMD EPYC).", "Our DFT code, HSE06 single point with band energies (6 atoms, 50 k-points, bands at 2 k-points): 16 s on 16 vCPUs (AMD EPYC).", "Our DFT code, r²SCAN single point with band energies (6 atoms, 256 k-points, bands at 4 k-points): 6 s on 4 vCPUs (AMD EPYC).", "Our DFT code, r²SCAN DFPT Γ-point phonons, permittivity and Born charges with their ground state (6 atoms, 100 k-points, further k-points of its own for the field's response): 22 s on 4 vCPUs (AMD EPYC).", "pydefect, finite-size charge corrections, 34 runs: 2 to 3 s each on 4 vCPUs, summing to 74 s.", "Its runs, timed or not, include those on the perfect crystal, and the semilocal search for the defect's structures."]}}